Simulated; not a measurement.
{"film": "amorphous In–Ga oxide (In:Ga = 3:1)", "defect": "one H in an oxygen vacancy", "method": "Plane-wave PAW DFT in VASP 6.6.1, with the potentials In_d, Ga_d_GW, Zn, O and H, at 450 eV, in a periodic amorphous cell of about 72 metal atoms, made self-consistent at the one k-point (¼, ¼, ¼). Each run begins with a rough one in PBEsol, which in a charged cell gives a BRMIX warning, as it starts from neutral atoms. Every run is a single point at a structure that r²SCAN relaxed in our DFT code, in a cell that a learned potential had quenched. A defect's structure is a minimum from a search about one site. It needn't be the lowest there, nor its charge the stable one. The cell has one defect for about 100 O, and a uniform background cancels any charge. Its O are matched to the perfect film's by the least movement, which also names any vacant site, and a distance from the defect is from the nearest of that site and its H. r²SCAN and LAK are meta-GGAs, and HSE06 is a screened hybrid. A hyperfine coupling, as ESR or ENDOR sees it, is between the cell's one unpaired electron and a nucleus, with the atoms at rest, scalar relativity and no spin–orbit coupling. It has an isotropic (Fermi contact) part and a dipolar one, and its principal values include both. The core's polarisation is included for O, and left out for the metals. The nuclear g-factors are 5.586 for ¹H, −0.758 for ¹⁷O, 1.231 for ¹¹⁵In, 1.344 for ⁶⁹Ga and 0.350 for ⁶⁷Zn, from PySCF's table. An atom's spin is that within its own sphere, so the atoms' spins add up to less than one, and H's small sphere holds only about 37% of a neutral H atom's. The spread is the share of the atoms over which the spin lies, by the participation ratio of their spins' sizes. The pattern's standard deviation is that in field of all the ESR lines together, resolved splittings included, from the couplings of all the cell's In, Ga and H, taken as those isotopes, over all directions, at a g of 2 and in a much greater field. It isn't one line's width, and where one nucleus gives most of it, ESR may see separate lines. In, Ga and Zn count as bonded to O within 2.65, 2.35 and 2.5 Å, and to H within 2.45, 2.2 and 2.25, and H to O within 1.3. Sites with no such form, which can be most of them, give no value. Two sites that lead to one form count once, and a quantity is over those that have it in all its methods.", "film's_making": "The film is modelled by 8 cubic, periodic and stoichiometric cells of 180 atoms, with no surface and no hydrogen of their own. A learned potential cooled each from a melt, at 10 K/ps from 1,900 to 700 K, at no pressure. r²SCAN relaxed the cells to zero pressure, though a cube keeps a shear stress of about 1 GPa, and aged them: it put a vacancy (neutral, and +2) or a proton at each O, or a hydride beside each metal atom, relaxed, undid that and relaxed again, and kept any form that was over 0.04 eV lower with no O–O or metal–metal bond. A wider search can still find lower ones. A sputtered or ALD film isn't made so, and its structure may differ.", "known_errors": "Such a form is almost never the stable one, and many sites have none. Of about 2,100, 99% lay over the mean of the two neighbouring charges in HSE06, and a neutral H atom by 1.7 to 3.2 eV. In eight small radicals in r²SCAN, each element's largest principal values were on average within 3% of those of PySCF with all electrons. In another, whose spin lies in a p orbital of O, r²SCAN's isotropic part there was 50% too large, and HSE06's 4%. At a Zn with spin in its d shell, the core's term that is left out can exceed the isotropic coupling. In six defects' cells in r²SCAN, four k-points moved the largest isotropic coupling by at most 3%, though in three the gap closed, so a larger cell, which wasn't tried, might not hold the electron so. LAK's and HSE06's values are at r²SCAN's structure, and would differ at their own. No second code has repeated a film.", "lab_check": "Against the largest principal values at ten nuclei, of interstitial Zn in ZnSe, H in CaF₂, muonium in MgO and the radicals ZnH, GaO and InO, HSE06's median miss was 5%, with eight within 30%, which passes our bars of 15% and three quarters. r²SCAN's was 5%, and LAK's 6%. But the only Ga and In among them, in GaO and InO, were 46 and 68% too small in HSE06, 30 and 44% in r²SCAN, and 10 and 12% in LAK. We found no measured coupling of a vacancy, or in a film.", "summary_of": "Hyperfine couplings", "density_g/cm³": 6.51, "cells": 4, "the standard deviation of the whole ESR pattern at charge 0 (with one electron trapped on metals), in mT": {"values": 6, "how_many_of_those_are_of_a_form_that": {"is shallow in r²SCAN, and may ionise in a larger cell": 3, "lies over another that a wider search found at its site": 1}, "mean": {"r²SCAN": 322.3, "LAK": 337.9, "HSE06": 349.1}, "standard_deviation": {"r²SCAN": 220.6, "LAK": 243.8, "HSE06": 244.9}, "most": {"r²SCAN": 654.9, "LAK": 721.4, "HSE06": 718.5}}, "¹H's isotropic coupling at an H that isn't a hydroxyl's at charge 0 (with one electron trapped on metals), in MHz": {"values": 6, "how_many_of_those_are_of_a_form_that": {"is shallow in r²SCAN, and may ionise in a larger cell": 3, "lies over another that a wider search found at its site": 1}, "mean": {"r²SCAN": 32, "LAK": 28, "HSE06": 26}, "standard_deviation": {"r²SCAN": 32, "LAK": 30, "HSE06": 28}, "least": {"r²SCAN": 2, "LAK": 2, "HSE06": 2}}, "¹¹⁵In's isotropic coupling at the metal with the most spin at charge 0 (with one electron trapped on metals), in MHz": {"values": 4, "how_many_of_those_are_of_a_form_that": {"is shallow in r²SCAN, and may ionise in a larger cell": 3, "lies over another that a wider search found at its site": 1}, "mean": {"r²SCAN": 4149, "LAK": 4394, "HSE06": 4533}, "standard_deviation": {"r²SCAN": 1606, "LAK": 1892, "HSE06": 1801}, "most": {"r²SCAN": 6367, "LAK": 7021, "HSE06": 6991}}}